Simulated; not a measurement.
{"formula": "C6H16F6N2OTi", "space_group": "P-1", "property": "orbital make-up of the electronic states", "method": {"name": "r²SCAN+rVV10, with Löwdin's projections of the states", "program": "our DFT code", "known_error": "In our tests on 61 crystals, our DFT code and VASP agreed within 0.05 eV on a centre and 1 point on a share nine times in ten, but another choice of orbitals often changes a share by 10 to 60% of itself, and typically moves a centre by 0.1 eV, or by 0.3 for an early metal's d and 0.7 for a metal's p."}, "notes": ["Our DFT code projects the states on free atoms' orbitals, made orthogonal by Löwdin's method, and our own script averages over energy, so counts and shares are approximate.", "A shell's centre is the mean energy of the middle 80% of its filled states, over all its element's atoms, and its marks are the means around their 10% and 90% points. Its count includes its share of the bonds, so a formally empty shell has one too.", "Energies are from the valence-band top, and states are counted down to −12 eV. A shell may have gaps between its marks, so its centre is a mean and needn't be a level. Weight in a distant band can pull a mark far out, and the centre too.", "The shares of the highest filled and the lowest empty state are means over any states that are degenerate with them. Those within 0.3 eV can differ, since a flatter band nearby can outweigh that state.", "The rest of the states lies in shells that aren't named, such as most elements' outer s, or in no orbital, as between the atoms. Most metals' empty p shells aren't projected on, so their neighbours' counts and shares take in part of that weight.", "The remaining notes are on the crystal's structure and ground state.", "In a crystal of molecules, the gap in r²SCAN+rVV10 was typically 35 to 45% narrower than by G₀W₀ in our tests."], "caution": "Some of these results are doubtful; see the notes after them.", "structure": {"cell": {"a": 6.658, "b": 6.673, "c": 12.976, "alpha": 81.11, "beta": 87.5, "gamma": 64.57}, "sites": [["N", "2i", 0.2572, 0.2554, 0.1721], ["N", "2i", 0.4596, 0.3573, 0.2961], ["H", "2i", 0.0087, 0.3499, 0.2822], ["H", "2i", 0.0253, 0.4369, 0.8266], ["H", "2i", 0.1586, 0.5482, 0.3669], ["H", "2i", 0.1672, 0.2191, 0.1208], ["H", "2i", 0.2126, 0.6821, 0.2461], ["H", "2i", 0.2127, 0.5072, 0.5751], ["H", "2i", 0.2843, 0.9719, 0.2774], ["H", "2i", 0.3038, 0.5018, 0.0668], ["H", "2i", 0.2754, 0.7797, 0.8024], ["H", "2i", 0.352, 0.9835, 0.6446], ["H", "2i", 0.3744, 0.1403, 0.4038], ["H", "2i", 0.4577, 0.3269, 0.5751], ["H", "2i", 0.4246, 0.4814, 0.8282], ["H", "2i", 0.4533, 0.5942, 0.6549], ["H", "2i", 0.5039, 0.2216, 0.0603], ["H", "2i", 0.4727, 0.0598, 0.7958], ["Ti", "1a", 0, 0, 0], ["Ti", "1b", 0, 0, 0.5], ["C", "2i", 0.0925, 0.4318, 0.2299], ["C", "2i", 0.2203, 0.5247, 0.2885], ["C", "2i", 0.392, 0.0509, 0.2473], ["C", "2i", 0.4086, 0.3411, 0.1121], ["C", "2i", 0.439, 0.6393, 0.809], ["C", "2i", 0.4754, 0.1276, 0.3348], ["O", "2i", 0.3447, 0.4187, 0.6197], ["F", "2i", 0.037, 0.2664, 0.4886], ["F", "2i", 0.0417, 0.9525, 0.6442], ["F", "2i", 0.064, 0.7262, 0.9518], ["F", "2i", 0.1414, 0.0837, 0.886], ["F", "2i", 0.2673, 0.8722, 0.0779], ["F", "2i", 0.3074, 0.8343, 0.4848]], "relaxed_in": "r²SCAN+rVV10", "starting_structure": "a measured one from the Crystallography Open Database"}, "values": {"filled_shells": {"N 2p": {"electrons_per_atom": 3.5, "centre_eV": -5.97, "lower_mark_eV": -10.3, "upper_mark_eV": -1.7}, "H 1s": {"electrons_per_atom": 0.6, "centre_eV": -4.47, "lower_mark_eV": -9.3, "upper_mark_eV": -1.2}, "Ti 3d": {"electrons_per_atom": 1.7, "centre_eV": -3.07, "lower_mark_eV": -3.8, "upper_mark_eV": -2.2}, "C 2p": {"electrons_per_atom": 3.0, "centre_eV": -3.78, "lower_mark_eV": -7.8, "upper_mark_eV": -1.2}, "O 2p": {"electrons_per_atom": 5.0, "centre_eV": -2.31, "lower_mark_eV": -6.1, "upper_mark_eV": 0.0}, "F 2p": {"electrons_per_atom": 5.6, "centre_eV": -1.9, "lower_mark_eV": -3.4, "upper_mark_eV": -0.8}}, "shares_within_0.3_eV_of_the_valence_band_top_percent": {"O 2p": 81, "C 2p": 6, "N 2p": 5, "F 2p": 5, "H 1s": 1, "the rest": 2}, "shares_within_0.3_eV_of_the_conduction_band_bottom_percent": {"Ti 3d": 82, "F 2p": 15, "H 1s": 1, "the rest": 2}, "shares_of_the_highest_filled_state_percent": {"O 2p": 78, "C 2p": 7, "F 2p": 6, "N 2p": 5, "H 1s": 2, "the rest": 1}, "shares_of_the_lowest_empty_state_percent": {"Ti 3d": 82, "F 2p": 14, "H 1s": 1, "the rest": 2}}, "ground_state": {"method": "r²SCAN+rVV10", "program": "our DFT code", "energy_above_hull_meV_per_atom": 117, "magnetic_order": "none"}, "notes_on_the_results": {"notes": ["What a shell has below the lowest energy that is counted, as in the 2s bands of N, O and F, is left out, so its count can be short. That limit may run through a band here, so the marks and centres of N 2p may depend on it.", "The remaining notes are on the crystal's structure and ground state.", "Its volume ends 7% smaller than in the measured structure from which it began. The calculation leaves out thermal and zero-point expansion."]}, "run_times": {"this_property": ["Our DFT code, r²SCAN+rVV10 single point with density of states (64 atoms, 60 k-points, 450-point k-mesh for the density of states): 3.7 min on 16 vCPUs (Intel Xeon)."]}}